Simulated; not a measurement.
{"formula": "MgAsS3", "space_group": "C2/m", "property": "Seebeck coefficient against doping and temperature", "of": {"carriers": "electrons"}, "method": {"name": "Boltzmann equation at a constant relaxation time, on r²SCAN's bands with spin–orbit coupling and without rVV10", "program": "The DFT code and BoltzTraP2 26.3.1", "known_error": "In our only tests with gaps over 1 eV in r²SCAN, on three oxides and TiCoSb, whose gaps reach 2.2 eV, it fell short of all 14 measured coefficients, typically by a third."}, "notes": ["BoltzTraP2 interpolated the bands from 415 k-points that symmetry leaves distinct, and misses further points near the edges by about 1 meV.", "Each mass is that of one parabolic band with as many electrons and the same conductivity or Seebeck coefficient.", "While one sign of carrier conducts, the coefficient depends on how the relaxation time changes with energy, and not on its length. The second set of values has scattering in proportion to the density of states, which in doped crystals missed measurements by more, nearly always falling short, and sometimes had the wrong sign.", "The highest power factor is sought among the dopings of 10¹⁷ to 10²¹ per cm³ that give the coefficient the carriers' own sign, and leave the Fermi level within 0.5 eV of the gap.", "Doping only moves the Fermi level in the static crystal's bands, which is crude at 10²¹ per cm³. Phonon drag and polarons are left out, and whether the crystal can be so doped or so heated isn't calculated.", "The remaining notes are on the crystal's structure and ground state.", "The gap in r²SCAN+rVV10 is typically 20 to 30% too narrow, by our tests."], "caution": "Some of these results are doubtful; see the notes after them.", "structure": {"cell": {"a": 6.188, "b": 10.721, "c": 6.894, "beta": 107.61}, "sites": [["Mg", "4g", 0, 0.1672, 0], ["As", "4i", 0.4372, 0, 0.8184], ["S", "4i", 0.2453, 0, 0.2529], ["S", "8j", 0.2565, 0.3296, 0.2528]], "relaxed_in": "r²SCAN+rVV10", "starting_structure": "a calculated one from the Alexandria database"}, "values": {"net_doping_per_cm3": [1e+18, 1e+19, 1e+20, 1e+21], "seebeck_coefficient_microvolt_per_K": {"300 K": [-573, -375, -184, -52], "600 K": [-657, -459, -264, -102], "900 K": [-710, -512, -316, -138]}, "seebeck_coefficient_with_scattering_by_density_of_states_microvolt_per_K": {"300 K": [-533, -336, -150, -8], "600 K": [-610, -411, -216, -43], "900 K": [-654, -455, -259, -75]}, "seebeck_coefficient_by_axis_microvolt_per_K": {"best conducting": {"300 K": [-574, -376, -185, -53], "600 K": [-658, -460, -265, -102], "900 K": [-711, -513, -317, -138]}, "second": {"300 K": [-574, -376, -185, -51], "600 K": [-657, -459, -264, -101], "900 K": [-710, -512, -315, -137]}, "third": {"300 K": [-555, -357, -163, -61], "600 K": [-636, -438, -244, -108], "900 K": [-701, -503, -308, -146]}}, "conductivity_over_relaxation_time_1e18_per_ohm_m_s": {"300 K": [0.042, 0.42, 4.1, 34], "600 K": [0.038, 0.38, 3.7, 31], "900 K": [0.033, 0.33, 3.3, 28]}, "conductivity_over_relaxation_time_by_axis_1e18_per_ohm_m_s": {"best conducting": {"300 K": [0.061, 0.61, 6.0, 50], "600 K": [0.055, 0.55, 5.5, 46], "900 K": [0.049, 0.49, 4.8, 42]}, "second": {"300 K": [0.06, 0.6, 5.9, 49], "600 K": [0.055, 0.55, 5.4, 45], "900 K": [0.048, 0.48, 4.7, 40]}, "third": {"300 K": [0.0047, 0.047, 0.44, 2.3], "600 K": [0.0035, 0.035, 0.34, 2.4], "900 K": [0.0029, 0.029, 0.28, 2.3]}}, "fermi_level_above_the_conduction_band_bottom_eV": {"300 K": [-0.11, -0.05, 0.02, 0.18], "600 K": [-0.27, -0.15, -0.03, 0.16], "900 K": [-0.46, -0.28, -0.1, 0.13]}, "conductivity_mass_in_electron_masses": {"300 K": [0.67, 0.67, 0.68, 0.84], "600 K": [0.74, 0.74, 0.76, 0.9], "900 K": [0.85, 0.85, 0.86, 1.0]}, "seebeck_mass_in_electron_masses": {"300 K": [1.9, 1.8, 1.8, 1.8], "600 K": [1.8, 1.8, 1.8, 1.8], "900 K": [1.8, 1.8, 1.8, 1.8]}, "highest_power_factor_over_relaxation_time_1e10_W_per_m_K2_s": {"300 K": 14, "600 K": 35, "900 K": 54}, "doping_at_that_power_factor_per_cm3": {"300 K": 1e+20, "600 K": 5e+20, "900 K": 7e+20}, "seebeck_coefficient_at_that_power_factor_microvolt_per_K": {"300 K": -155, "600 K": -147, "900 K": -159}, "gap_of_these_bands_eV": 2.44}, "ground_state": {"method": "r²SCAN+rVV10", "program": "dft", "energy_above_hull_meV_per_atom": 66, "magnetic_order": "none"}, "notes_on_the_results": {"notes": ["The bands have a gap of 2.44 eV, against a gap of 2.44 eV without spin–orbit coupling.", "Within 0.3 eV of their bottom, the conduction bands have minima at a point near k = (0.65, 0.01, −0.12) (2 valleys), at a point near k = (0.64, 0, −0.27) (2 valleys, 0.19 eV higher) and at a point near k = (0.31, 1, −0.3) (2 valleys, 0.19 eV higher). Here k is in the reciprocal axes of the conventional cell. Valleys with a barrier of under 15 meV between them count as one.", "The values without an axis are for grains of all orientations side by side. In so low a symmetry the axes are the conductivity's principal ones, which are found anew at each doping and temperature. It can conduct under 5% as well along the third as it does at best, so the coefficient there is of little use."]}, "run_times": {"this_property": ["r²SCAN single point, 2 runs (10 atoms): 9 s (45 k-points) and 17 s (180 k-points) on 4 vCPUs (AMD EPYC).", "r²SCAN single point with band energies (10 atoms, 45 k-points, bands at 99 k-points): 7 s on 16 vCPUs (AMD EPYC).", "r²SCAN single point with band energies, 2 runs (10 atoms, 45 k-points): 10 s (bands at 11 k-points) and 16 s (bands at 59 k-points) on 4 vCPUs (AMD EPYC).", "r²SCAN+SOC single point with band energies, 3 runs (10 atoms, 45 k-points): from 11 s (bands at 55 k-points) to 38 s (bands at 257 k-points) on 16 vCPUs (Intel Xeon), summing to 68 s.", "BoltzTraP2, band interpolation and Boltzmann transport (10 atoms, 10 bands, 415 irreducible k-points): 6 s on 4 vCPUs (AMD EPYC).", "BoltzTraP2, band interpolation and search for valleys (10 atoms, 10 bands, 415 irreducible k-points): 4 s on 4 vCPUs (AMD EPYC).", "Together these used 24 vCPU-minutes."]}}